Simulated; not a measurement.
{"formula": "KCu2PdBr8", "space_group": "P-1", "property": "electric field gradients and quadrupole couplings", "method": {"name": "r²SCAN+U+rVV10 (U = 3 eV on Cu)", "program": "dft", "known_error": "In our tests on 74 crystals, none a known magnet or with a U, 83 quadrupole couplings lay typically 10% from the measured ones, but small ones can be far off, and in four salts with nearly degenerate d orbitals Fe's Mössbauer splittings were mostly 1.6 to 3 times too large."}, "notes": ["The gradients are for atoms at rest. Vzz is the tensor's principal value of largest size. A coupling is the size of eQVzz/h, for the isotope's tabulated quadrupole moment Q (Stone, IAEA, INDC(NDS)-0833, 2021). A site's number counts its element's sites in the structure's order.", "The gradients are those of the magnetic state, whose order, uneven filling of the orbitals or slight distortion can give a site a gradient or an asymmetry that the structure's symmetry forbids. Where it makes a site's atoms differ, the largest is given. An NQR line leaves out the hyperfine field of that order, which would split it.", "The remaining notes are on the crystal's structure and ground state.", "r²SCAN+U+rVV10 can choose the wrong magnetic order, or give one to a crystal that really has none."], "caution": "Some of these results are doubtful; see the notes after them.", "structure": {"cell": {"a": 5.777, "b": 6.106, "c": 10.353, "alpha": 73.76, "beta": 86.69, "gamma": 86.76}, "sites": [["K", "1a", 0, 0, 0], ["Cu", "2i", 0.4992, 0.4313, 0.6787], ["Pd", "1b", 0, 0, 0.5], ["Br", "2i", 0.2009, 0.7285, 0.6972], ["Br", "2i", 0.2338, 0.9072, 0.3067], ["Br", "2i", 0.2685, 0.3144, 0.5026], ["Br", "2i", 0.4669, 0.2975, 0.9138]], "relaxed_in": "r²SCAN+U+rVV10 (U = 3 eV on Cu)", "starting_structure": "a calculated one from the Alexandria database"}, "values": {"sites": {"K": {"Vzz_1e21_V_per_m2": -1.69, "asymmetry": 0.8, "isotope": "39K", "quadrupole_coupling_size_MHz": 2.47, "highest_NQR_line_MHz": 1.36}, "Cu": {"Vzz_1e21_V_per_m2": 6.67, "asymmetry": 0.91, "Vzz_axis": "towards a neighbouring Br", "isotope": "63Cu", "quadrupole_coupling_size_MHz": 35.5, "highest_NQR_line_MHz": 20.1}, "Pd": {"Vzz_1e21_V_per_m2": null}, "Br1": {"Vzz_1e21_V_per_m2": 50.0, "asymmetry": 0.61, "isotope": "79Br", "quadrupole_coupling_size_MHz": 373, "highest_NQR_line_MHz": 198}, "Br2": {"Vzz_1e21_V_per_m2": 49.6, "asymmetry": 0.55, "isotope": "79Br", "quadrupole_coupling_size_MHz": 370, "highest_NQR_line_MHz": 194}, "Br3": {"Vzz_1e21_V_per_m2": 50.6, "asymmetry": 0.64, "isotope": "79Br", "quadrupole_coupling_size_MHz": 378, "highest_NQR_line_MHz": 202}, "Br4": {"Vzz_1e21_V_per_m2": 29.2, "asymmetry": 0.24, "isotope": "79Br", "quadrupole_coupling_size_MHz": 218, "highest_NQR_line_MHz": 110}}}, "ground_state": {"method": "r²SCAN+U+rVV10", "program": "dft", "energy_above_hull_meV_per_atom": 100, "magnetic_order": "antiferromagnetic"}, "notes_on_the_results": {"notes": ["In 10²¹ V/m², Vzz comes out as −1.52 (asymmetry 0.63) at Pd. That isn't given as a value, since it's what is left of large parts that cancel, on which our codes have disagreed.", "By Löwdin's projections, Cu's d orbitals hold 9.65 electrons, and dxy + dx²−y² − (dxz + dyz)/2 − dz² is +0.18, with z along the axis of Vzz. These counts move charge from anions to cations, so they compare only between sites with like neighbours, and to about 0.03 electron. A positive imbalance makes Vzz more positive, but uneven p orbitals, which aren't counted, often outweigh it.", "At K, Br1, Br2, Br3 and Br4, a coarser mesh of k-points may change the gradient by up to a quarter, or by 0.04 × 10²¹ V/m² where it is small.", "Where the asymmetry is near 1, Vzz's sign and axis say little.", "The remaining notes are on the crystal's structure and ground state.", "The electrons with a U may settle in several states, and this is the lowest that a search found in this cell.", "The crystal comes out as a metal with its U, which suits insulators: a U favours moments, and an order of charges or orbitals that would open a gap can be missed."]}, "run_times": {"this_property": ["r²SCAN+U+rVV10 single point with electric field gradients (24 atoms, 324 k-points, spin-polarised): 4.0 min on 32 vCPUs (Intel Xeon).", "r²SCAN+U+rVV10 single point with electric field gradients (24 atoms, 144 k-points, spin-polarised): 2.5 min on 16 vCPUs (Intel Xeon).", "r²SCAN+U+rVV10 single point (24 atoms, 135 k-points, spin-polarised): 3.2 min on 16 vCPUs (Intel Xeon).", "Together these used 3.6 vCPU-hours."]}}